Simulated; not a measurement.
{"formula": "CaLaCo4Ge4", "space_group": "P4/mmm", "property": "magnetic ground state among collinear orders", "method": {"name": "r²SCAN", "program": "dft", "known_error": "On metals of V to Ni other than oxides and halides in our tests, it told rightly whether a magnet has a net moment or is an antiferromagnet in 82 of 96, made strong magnets' net moments 14% too large on average, and gave moments to 13 of 22 that have no magnetic order. Its competing phases and elements may have used any of our builds. Put on one zero, their energies agreed within 0.13 meV per atom in nine of ten, but about one magnetic run in fifty ended in another state."}, "notes": ["The moments are spins alone, and a site's is that within a sphere whose radius is about 0.4 of its atom's shortest bond.", "r²SCAN puts the magnetic metals Cr, Fe and Co too low in energy beside many of their compounds, so one that has been made can seem unstable, most of all where that element is among its competing phases.", "Plain r²SCAN's moments in the antiferromagnetic metals that we tested were about right where the measured ones are large, but 1 to 2 μB too high where those are about 2 μB or less. Plain r²SCAN also gives moments, small or large, to many metals that have no magnetic order."], "caution": "Some of these results are doubtful; see the notes after them.", "structure": {"cell": {"a": 4.078, "c": 10.123}, "sites": [["Ca", "1a", 0, 0, 0], ["La", "1d", 0.5, 0.5, 0.5], ["Co", "4i", 0, 0.5, 0.2473], ["Ge", "2g", 0, 0, 0.3599], ["Ge", "2h", 0.5, 0.5, 0.1334]], "relaxed_in": "r²SCAN", "starting_structure": "a calculated one, made by putting other elements into a structure from the Materials Project or the Crystallography Open Database and relaxing it with the learned potential PET-OMat"}, "values": {"magnetic_order": "antiferromagnetic", "kind_of_order_is_decided_in_this_method": true, "net_moment_μB_per_formula_unit": 0.0, "site_moments_μB": {"Co": [1.02, -1.02]}, "list_of_orders": [{"order": "spins opposed in half of the Co–Co pairs at 2.88 Å, all at 5.01 Å and all at 5.12 Å", "energy_meV_per_magnetic_atom": -35}, {"order": "the ground state's order (spins opposed in half of the Co–Co pairs at 2.88 Å, none at 5.01 Å and all at 5.12 Å)", "energy_meV_per_magnetic_atom": -33}, {"order": "spins opposed in half of the Co–Co pairs at 2.88 Å, all at 5.01 Å and none at 5.12 Å", "energy_meV_per_magnetic_atom": -29}, {"order": "spins opposed in all of the Co–Co pairs at 2.88 Å, none at 5.01 Å and none at 5.12 Å", "energy_meV_per_magnetic_atom": -10.3}, {"order": "parallel spins (0.6 μB on Co)", "energy_meV_per_magnetic_atom": 0}]}, "ground_state": {"method": "r²SCAN", "program": "dft", "energy_above_hull_meV_per_atom": 8}, "notes_on_the_results": {"notes": ["By their coarse meshes of k-points, the list's energies can be several meV off.", "Spins are opposed in half of the Co–Co pairs at 2.88 Å and in all at 4.08 Å. The spins form (111) layers 1.4 Å apart, two up and two down.", "This is the lowest state found from 23 collinear starts. The list's distances and energies, per Co, are from rougher runs with fewer k-points, on one structure close to the final one. With the two compared states relaxed and with the full k-points, this state lies 33 meV per Co below parallel spins. The order that is lowest in the list ends 0.3 meV per Co above this one. The list leaves out further states, from −7.4 up.", "Parallel spins gain 6.4 meV per Co over the state without moments, to which they first led, when they are relaxed from the opposed order's symmetrised structure and larger moments. That shifts atoms by up to 0.07 Å, and the gain includes any tilts or other moves that come with it. The comparison of the orders is with that state.", "In its magnetic order, a distortion strains the crystal by up to 1.2%, which is averaged out in the structure that is given."]}}